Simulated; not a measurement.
{"formula": "Si3N4", "crystal": "β-Si3N4", "space_group": "P6_3/m", "property": "how much a point defect lowers the lattice thermal conductivity", "of": {"defect": "Fe between the atoms", "charge": 1, "unpaired_electrons": 3, "masses_amu": {"Fe": 55.8}, "1e20_per_cm3_as_percent_of_the_atoms": 0.1}, "series": ["Defects between the atoms in β-Si3N4, at a charge of +1, as scatterers of heat", "Fe between the atoms in β-Si3N4, at each charge, as a scatterer of heat", "Fe between the atoms in different crystals, at a charge of +1, as a scatterer of heat"], "method": {"programs": "VASP 6.6.1 for the forces, phono3py 4.13 for three-phonon scattering and the Boltzmann equation, FourPhonon 1.3 for four-phonon scattering, and our own scripts for the sum over the three lowest branches, isotope scattering (by Tamura's formula), relaxations, force constants and T-matrix", "steps": ["The defect's spin and starting structure were taken from a separate search of ours in VASP, among several structures.", "It was relaxed in r²SCAN in supercells of 84 and 210 sites, and from r²SCAN's structure in HSE06 and in PBEsol in 84, each at that method's own lattice constants, in a uniform background charge, with its spin held. Its distances and stretching constants are given for the large supercell in r²SCAN, and for the small one in the other two. ", "In each of those, force constants were calculated for the guest and its first neighbours, and for any far-moved or spin-bearing atoms and their neighbours, by moves of ±0.02 Å, with symmetry used for equivalent atoms. In r²SCAN's small supercell that was done for the nearest 19 atoms, out to about the second neighbours, and every method takes the outer ones' part from there. HSE06 and PBEsol take the change from the small supercell to the large one from r²SCAN. Further out, to about 9 Å, the change in the force constants comes from the defect's strain and the pure crystal's third-order constants.", "Each phonon's rate of scattering is the T-matrix's, which holds to all orders for one defect in an endless crystal (after Mingo and others, 2010). It's averaged over the defect's orientations, multiplied by the concentration, and added to the phonon's other rates. A rate that is given for a frequency is a weighted mean over the phonons within about 12% of it, each scaled to it as the fourth power (or within about 20% and as the square, for the pure crystal's). So near a sharp resonance it can be far from the rate at that very frequency. Mass and bonds interfere, so their separate parts don't add up to the whole. A resonance here is a frequency at which one scattering channel's phase shift rises through an odd multiple of π/2, where that channel scatters as strongly as it can. It may be sharp or very broad, and is counted only if the shift goes on by at least 0.1π before it falls back. The shifts are found with the crystal's spectrum smoothed over about 0.2% of its highest frequency, so a resonance that needs a sharper feature of that spectrum, such as a flat band's edge, isn't counted. In 200 tests on coarser grids of frequencies and wavevectors, 96% gave the same result within 3%. In the others the lowest resonance moved by up to 60%, or was found on only one grid.", "The pure crystal was relaxed in each method, at 0 K and with no thermal expansion. HSE06's was relaxed in r²SCAN with the hybrid's change in the forces and stress added, as found in a supercell of 84 atoms.", "Its harmonic force constants come from moving each atom by ±0.02 Å, in r²SCAN in a supercell of 210 atoms. HSE06's and PBEsol's are those, plus the method's own difference from r²SCAN in 84 atoms. Each supercell has one k-point, away from Γ, and a cutoff of 420 eV. The dipoles' long-range part has VASP's Born charges in PBEsol, and the electronic permittivity in r²SCAN from our DFT code. It's multiplied by 1.01 in HSE06 and 0.93 in PBEsol, as fitted to their distant force constants.", "Its third- and fourth-order constants were fitted to the forces in small, randomly shaken supercells, in r²SCAN and in PBEsol. HSE06 has no fit of its own. It takes r²SCAN's, with the third order multiplied by 1.01, the ratio of the two methods' cubic forces in one shaken supercell.", "The conductivity is the lattice's alone, with three-phonon, four-phonon and natural isotope scattering, and is a mean over directions unless one is named. Relaxation times were summed over a mesh of 1,701 wavevectors, except in the three lowest branches, which our own script summed over 6,000 distinct ones that crowd towards Γ. There the three- and four-phonon rates are interpolated, with the three-phonon ones near Γ calculated on meshes two and four times as fine. For longer waves than were calculated, both are taken to fall as the square of the frequency. What the full solution of the Boltzmann equation adds to the relaxation times' result was taken from a mesh of 275 wavevectors, and the tunnelling between branches was added."], "known_error": "This method missed our pass mark against measurements at 300 K. For 11 impurities that give few free carriers, r²SCAN's added thermal resistivity is typically off by a factor of 1.6, either way, where the mark was 1.5. The worst three are off by 2.5 to 3, and the conductivity itself typically by 22%. Of 21 pairs of their samples that differ clearly, 15 are in the right order. A twelfth impurity gave no result. No interstitial is in that check. It's much worse for dopants that give free carriers. For five in Si, 3C-SiC and GaN, the measured added resistivity is typically four times r²SCAN's, and can be far more, probably because the carriers' own scattering is left out. So these values aren't those of a crystal with that many free carriers. The change in the force constants is cut off beyond the nearest atoms, in every method alike. Against r²SCAN's own forces for a frozen sound wave, on ten dopants, that put the bonds' part of the scattering off by about 10% in the middle of the acoustic band, and by a typical factor of 1.5 (2.7 at worst) at the lowest frequencies tested, either way. Against published calculations of 12 defects, r²SCAN's added resistivity is within 40% for nine. For three shallow dopants it's about two to four times smaller than theirs, which we haven't explained."}, "results": {"r²SCAN": {"mean_conductivity_at_300_K_without_free_carriers_W_per_m_K": {"pure": 208, "1e17 per cm³": 208, "1e18 per cm³": 204, "1e19 per cm³": 190, "1e20 per cm³": 149, "1e21 per cm³": 69.1}, "defects_per_cm3_that_lower_it_by": {"a tenth": 1.3e+19, "half": 3.8e+20}, "with_1e20_defects_per_cm3": {"fall_at_300_K_percent": 28, "added_thermal_resistivity_at_300_K_m_K_per_kW": 1.9, "conductivity_at_300_K_with_part_of_the_scattering_W_per_m_K": {"the change of the bonds alone, as if the guest had no mass": 184}, "other_conductivities_W_per_m_K": {"across c, at 300 K": {"pure": 143, "with_defects": 102}, "along c, at 300 K": {"pure": 337, "with_defects": 242}, "at 200 K": {"pure": 395, "with_defects": 235}, "at 400 K": {"pure": 137, "with_defects": 106}, "at 600 K": {"pure": 80.8, "with_defects": 67.2}, "with boundaries that limit free paths to 20 nm, at 300 K": {"pure": 25.1, "with_defects": 23.4}, "with boundaries that limit free paths to 100 nm, at 300 K": {"pure": 66.8, "with_defects": 57.2}, "with boundaries that limit free paths to 1000 nm, at 300 K": {"pure": 143, "with_defects": 105}}, "below_which_half_of_the_heat_is_carried_by_relaxation_times_at_300_K": {"frequency_THz": {"pure": 5.0}, "free_path_nm": {"pure": 260}}, "mean_scattering_rates_of_phonons_at_300_K_per_ns": {"2 THz": {"by_the_defects": 0.91, "by_their_bonds_alone": 0.18, "in_the_pure_crystal": 5.8}, "3 THz": {"by_the_defects": 9.8, "by_their_bonds_alone": 2.5, "in_the_pure_crystal": 13}, "4 THz": {"by_the_defects": 300, "by_their_bonds_alone": 2.1, "in_the_pure_crystal": 17}, "6 THz": {"by_the_defects": 8.3, "by_their_bonds_alone": 6.8, "in_the_pure_crystal": 37}, "8 THz": {"by_the_defects": 14, "by_their_bonds_alone": 16, "in_the_pure_crystal": 52}, "12 THz": {"by_the_defects": 28, "by_their_bonds_alone": 30, "in_the_pure_crystal": 86}}}, "lowest_resonance": {"frequency_THz": 3.8}, "the_guest's_neighbours": [{"to": "6 N", "distance_Å": 2.44, "stretching_constant_eV_per_Å2": 0.2}], "principal_stiffnesses_against_moving_that_atom_alone_eV_per_Å2": {"Fe": [3.7, 4.0, 4.0]}}, "HSE06": {"mean_conductivity_at_300_K_without_free_carriers_W_per_m_K": {"pure": 207, "1e17 per cm³": 207, "1e18 per cm³": 204, "1e19 per cm³": 189, "1e20 per cm³": 148, "1e21 per cm³": 69.8}, "defects_per_cm3_that_lower_it_by": {"a tenth": 1.2e+19, "half": 3.9e+20}, "with_1e20_defects_per_cm3": {"fall_at_300_K_percent": 29, "added_thermal_resistivity_at_300_K_m_K_per_kW": 1.9, "conductivity_at_300_K_with_part_of_the_scattering_W_per_m_K": {"the change of the bonds alone, as if the guest had no mass": 184}, "other_conductivities_W_per_m_K": {"across c, at 300 K": {"pure": 143, "with_defects": 102}, "along c, at 300 K": {"pure": 336, "with_defects": 240}, "at 200 K": {"pure": 391, "with_defects": 232}, "at 400 K": {"pure": 137, "with_defects": 106}, "at 600 K": {"pure": 81.0, "with_defects": 67.3}, "with boundaries that limit free paths to 20 nm, at 300 K": {"pure": 25.3, "with_defects": 23.8}, "with boundaries that limit free paths to 100 nm, at 300 K": {"pure": 67.2, "with_defects": 58.0}, "with boundaries that limit free paths to 1000 nm, at 300 K": {"pure": 143, "with_defects": 105}}, "below_which_half_of_the_heat_is_carried_by_relaxation_times_at_300_K": {"frequency_THz": {"pure": 5.0}, "free_path_nm": {"pure": 260}}, "mean_scattering_rates_of_phonons_at_300_K_per_ns": {"2 THz": {"by_the_defects": 0.93, "by_their_bonds_alone": 0.25, "in_the_pure_crystal": 6.0}, "3 THz": {"by_the_defects": 10, "by_their_bonds_alone": 3.5, "in_the_pure_crystal": 13}, "4 THz": {"by_the_defects": 220, "by_their_bonds_alone": 2.8, "in_the_pure_crystal": 17}, "6 THz": {"by_the_defects": 11, "by_their_bonds_alone": 7.3, "in_the_pure_crystal": 37}, "8 THz": {"by_the_defects": 12, "by_their_bonds_alone": 13, "in_the_pure_crystal": 53}, "12 THz": {"by_the_defects": 21, "by_their_bonds_alone": 22, "in_the_pure_crystal": 86}}}, "lowest_resonance": {"frequency_THz": 3.8}, "the_guest's_neighbours": [{"to": "6 N", "distance_Å": 2.44, "stretching_constant_eV_per_Å2": 0.2}], "principal_stiffnesses_against_moving_that_atom_alone_eV_per_Å2": {"Fe": [3.7, 4.6, 4.6]}}, "PBEsol": {"mean_conductivity_at_300_K_without_free_carriers_W_per_m_K": {"pure": 165, "1e17 per cm³": 164, "1e18 per cm³": 162, "1e19 per cm³": 152, "1e20 per cm³": 118, "1e21 per cm³": 53.4}, "defects_per_cm3_that_lower_it_by": {"a tenth": 1.4e+19, "half": 3.6e+20}, "with_1e20_defects_per_cm3": {"fall_at_300_K_percent": 29, "added_thermal_resistivity_at_300_K_m_K_per_kW": 2.4, "conductivity_at_300_K_with_part_of_the_scattering_W_per_m_K": {"the change of the bonds alone, as if the guest had no mass": 142}, "other_conductivities_W_per_m_K": {"across c, at 300 K": {"pure": 113, "with_defects": 81.3}, "along c, at 300 K": {"pure": 267, "with_defects": 190}, "at 200 K": {"pure": 306, "with_defects": 181}, "at 400 K": {"pure": 110, "with_defects": 85.2}, "at 600 K": {"pure": 65.5, "with_defects": 54.7}, "with boundaries that limit free paths to 20 nm, at 300 K": {"pure": 23.3, "with_defects": 21.3}, "with boundaries that limit free paths to 100 nm, at 300 K": {"pure": 59.0, "with_defects": 49.0}, "with boundaries that limit free paths to 1000 nm, at 300 K": {"pure": 118, "with_defects": 85.8}}, "below_which_half_of_the_heat_is_carried_by_relaxation_times_at_300_K": {"frequency_THz": {"pure": 4.9}, "free_path_nm": {"pure": 210}}, "mean_scattering_rates_of_phonons_at_300_K_per_ns": {"2 THz": {"by_the_defects": 1.1, "by_their_bonds_alone": 0.16, "in_the_pure_crystal": 7.8}, "3 THz": {"by_the_defects": 15, "by_their_bonds_alone": 1.2, "in_the_pure_crystal": 17}, "4 THz": {"by_the_defects": 150, "by_their_bonds_alone": 1.6, "in_the_pure_crystal": 21}, "6 THz": {"by_the_defects": 11, "by_their_bonds_alone": 14, "in_the_pure_crystal": 45}, "8 THz": {"by_the_defects": 29, "by_their_bonds_alone": 34, "in_the_pure_crystal": 66}, "12 THz": {"by_the_defects": 34, "by_their_bonds_alone": 35, "in_the_pure_crystal": 110}}}, "lowest_resonance": {"frequency_THz": 3.6}, "the_guest's_neighbours": [{"to": "6 N", "distance_Å": 2.43, "stretching_constant_eV_per_Å2": -0.1}], "principal_stiffnesses_against_moving_that_atom_alone_eV_per_Å2": {"Fe": [3.3, 3.3, 3.7]}}}, "agreement": "At 300 K, 1e20 of these defects per cm³ lower the mean conductivity by 28% in r²SCAN, 29% in HSE06 and 29% in PBEsol. So the methods roughly agree on the added resistivity, whose largest value is 1.27 times the smallest. The lowest resonance is at 3.8 THz in r²SCAN, 3.8 THz in HSE06 and 3.6 THz in PBEsol.", "structure": {"host": {"cell_in_Å": {"r²SCAN": {"a": 7.605, "c": 2.906}, "HSE06": {"a": 7.598, "c": 2.902}, "PBEsol": {"a": 7.626, "c": 2.911}}, "sites_in_r²SCAN": [["Si", "6h", 0.1754, 0.406, 0.25], ["N", "2c", 0.3333, 0.6667, 0.25], ["N", "6h", 0.3303, 0.299, 0.25]], "starting_structure": "a measured one from the Crystallography Open Database"}, "the_guest's_place_in_r²SCAN_as_fractions_of_the_cell": [0.0, 0.0, 0.0], "nearby_atoms_in_r²SCAN_in_Å_from_the_guest_with_x_along_a_and_y_in_the_plane_of_a_and_b": [["Fe", 0.0, 0.0, 0.0], ["N", -2.32, 0.21, 0.73], ["N", 0.98, -2.11, 0.73], ["N", 1.34, 1.9, 0.73], ["N", 2.32, -0.21, -0.73], ["N", -1.34, -1.9, -0.73], ["N", -0.98, 2.11, -0.73], ["Si", 2.44, -1.15, 0.75], ["Si", -2.22, -1.54, 0.75], ["Si", -0.22, 2.69, 0.75], ["Si", -2.44, 1.15, -0.74], ["Si", 0.22, -2.69, -0.74], ["Si", 2.22, 1.54, -0.74], ["N", 2.41, -0.21, 2.19], ["N", -1.38, -1.98, 2.19], ["N", -1.02, 2.19, 2.19], ["N", -2.41, 0.21, -2.19], ["N", 1.02, -2.19, -2.19], ["N", 1.38, 1.98, -2.19]]}, "notes": {"on all the methods": ["These values are for this defect alone, spread at random, with no clusters or precipitates. The higher concentrations may be far more than the crystal can dissolve.", "A charged defect comes with free carriers or with other defects that balance its charge, and their own scattering is left out, as is any heat that carriers conduct. For a shallow dopant, the free carriers can scatter more than the dopant does.", "The charge's pull on the ions is included only within the supercell. In 16 tests in r²SCAN, carrying it on to 11 Å by Coulomb's law typically raised the added resistivity by about 10% (from −4 to +21%), so it's probably a little low here, unless other charges screen that pull. The rates at the lowest frequencies typically rose by half, and at most nearly threefold, while some others fell. In 56 more tests it moved the lowest resonance by over 10% in about a tenth, and at most by a factor of two.", "Scattering by the defect's spin, or by its hopping between equivalent distortions, is left out.", "Spin–orbit coupling is left out.", "In r²SCAN, the added resistivity at 1e20 per cm³ changes by 0.89% without the finest mesh of wavevectors, by relaxation times, and by 1.2% if the second neighbours' own force constants come from the strain alone.", "Our conductivity of pure β-Si3N4 is about twice the measured one in r²SCAN and HSE06, and 1.5 times in PBEsol. Li and others (1999) found 69 W/(m K) across c and 180 along it, in single grains of a ceramic, and Tatsumi, Togo and Tanaka (arXiv:1612.08480), who quote that, calculated nearly the same. We haven't explained the gap, though fresh force constants in PBEsol gave our own value again within 5%. So our conductivities, and the shares by which defects lower them, may be much too high.", "The pure crystal's own force constants and scattering rates were calculated once beforehand, in 600 core-hours, which the runs below leave out.", "VASP prints its BRMIX warning once in a charged cell's first, rough run, since that starts from neutral atoms' density. That one is harmless."]}, "run_times": ["r²SCAN relaxation in VASP (85 atoms): 411 s on 16 vCPUs (AMD EPYC).", "r²SCAN force constants in VASP, 2 runs (85 atoms): 828 to 1,928 s each on 16 vCPUs (AMD EPYC).", "the change in the force constants, and the supercell's stability, 4 runs: 2 to 3 s each on 4 vCPUs (AMD EPYC, Intel Xeon).", "r²SCAN relaxation in VASP (211 atoms): 2,543 s on 32 vCPUs (AMD EPYC).", "r²SCAN force constants in VASP, 2 runs (211 atoms): 3,279 to 5,152 s each on 32 vCPUs (AMD EPYC, Intel Xeon).", "the T-matrix, and the Boltzmann equation in phono3py, 3 runs: 117 to 159 s each on 16 vCPUs (AMD EPYC, Intel Xeon).", "the scattering's phase shifts, for any resonances, 3 runs: 68 to 86 s each on 16 vCPUs (AMD EPYC).", "HSE06 relaxation in VASP (85 atoms): 787 s on 32 vCPUs (Intel Xeon).", "HSE06 single point, with the orbitals' phases, in VASP (85 atoms): 590 s on 32 vCPUs (Intel Xeon).", "HSE06 force constants in VASP (85 atoms): 3,213 s on 32 vCPUs (Intel Xeon).", "PBEsol relaxation in VASP (85 atoms): 254 s on 16 vCPUs (Intel Xeon).", "PBEsol force constants in VASP (85 atoms): 737 s on 16 vCPUs (AMD EPYC)."]}